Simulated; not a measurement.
{"step": "Al(Me-amd)(C2H5)2* → Al(Me-amd)(C2H5)* + C2H5*", "abbreviations": {"Me-amd": "N,N'-dimethylacetamidinate, C4H9N2"}, "face": "NiAl(100)", "about": "Part of a network of reactions for the thermal atomic layer deposition of NiAl on itself. The slab was cut from the crystal at rev-vdW-DF2's lattice (a = 2.881 Å), and is 8.6 Å thick, with its lowest 57% of atoms held and Al outermost. In rev-vdW-DF2 its surface energy is 26% above that of the lowest face that was tried, (110), at chemical potentials midway between those of the film's equilibria with its two neighbouring solids. In rev-vdW-DF2's tests of this slab with Cl, CO and an adatom, a finer k-mesh than the energies' moved an energy of adsorption by up to 0.02 eV (1.4%), a wider cell (where the site was the same) by 0.007 eV (0.4%), and more held layers by 0.03 eV (1.9%), where the percentages are of those energies' mean size.", "method": "Plane-wave PAW DFT in our DFT code. rev-vdW-DF2 made the structures and vibrations, from starts that learned potentials proposed, and r²SCAN+rVV10, optB88-vdW and RPBE are single points on those structures. optB88-vdW is close kin to rev-vdW-DF2, so their agreement shows little, and RPBE has no dispersion, so it binds large fragments too weakly. A star marks what is adsorbed. Each fragment is alone in its cell on a clean face, where a film that grows is crowded and rough. Energies are electronic, with no zero-point energy unless they say so. The slab is Al72Ni54, with its lowest 72 atoms held, in a cell of 1.49 nm² by 27.5 Å, with a dipole correction. Its k-mesh is 2×2 shifted for structures and 3×3 shifted for energies, which are extrapolated from a Gaussian smearing of 0.2 eV. Each energy had a search for lower electronic states. rev-vdW-DF2's also tested for a magnet, and the other methods have spin only where it found one. Wavenumbers are with the slab held still, so by the reduced mass the stretch of a bond to one of its atoms is too low, by up to about half where that atom is much the lighter. Reactants and products are each at their lowest found, and apart, from runs that aren't among those timed here. Free molecules and solids were relaxed in rev-vdW-DF2 too, in cells and meshes of their own, and each method has one cutoff for them and the slab. Atoms count as bonded within 1.22 times the sum of their covalent radii plus 0.1 Å, and hollows of different stacking aren't told apart.", "search": "The learned potential PET-MAD began 18 scans and 40 guesses with the bonds half made, and refined the lowest, which it also tried at 24 other places. Another learned potential climbed from 32 copies of the lowest tops. A second search began from a low pose of Al(Me-amd)(C2H5)2* that DFT had relaxed, and DFT also tried pulling that apart. DFT tried 4 of the lowest paths, and a lower one may exist. Moves between sites and conformers are taken to be faster than the step. One calculator jumped between all these structures, which is the likely cause of any warning on its trajectory's energy.", "known_errors": ["Against 15 barriers of small molecules on Ru, Rh, Ir and NiAl, derived from measurements (three are those of functionals that match molecular beams, one of them RPBE), the mean absolute error was 0.41 eV (46% of the mean size) in rev-vdW-DF2, 0.50 (55%) in r²SCAN+rVV10, 0.35 (39%) in optB88-vdW and 0.16 (18%) in RPBE. On average rev-vdW-DF2 put the 7 from the gas 0.56 eV (77%) too low, the 5 splittings on the surface 0.29 eV (31%) too low and the 3 recombinations 0.28 eV (22%) too high. In rev-vdW-DF2, 29 differences between them of over 0.2 eV (0.87 on average) were 58% off, and 86% had the right sign. So rev-vdW-DF2 missed our pass mark (0.2 eV and 25%, with differences under 50% off and 85% right in sign). RPBE met it. Trends between faces are barely tested. No measured case had a halogen, a precursor or a large ligand, or was on Mo or a silicide.", "In all 26 whole reactions that were checked against tabulated enthalpies (of metal halides, carbonyls and RuO₄), all four methods put the way from the gaseous precursor to the film too far uphill, by a mean 1.6 to 1.9 eV a molecule (47% to 57% of the mean size). Their spread doesn't show this error, and how it's shared among the steps is unknown.", "A random 162 steps were searched again on PET-MAD alone, about three times as hard and from another seed. In rev-vdW-DF2 its top was over 0.1 eV lower (about 14% of a typical barrier) in 24, and that much higher in 11. Only 10 of the lower ones were converged saddles that lead to the products, and those were at most 0.5 eV lower.", "As a test of the program alone, VASP made r²SCAN+rVV10 single points on the same structures for 1099 steps of smaller fragments without spin. Its barriers differed from our DFT code's by a mean 0.004 eV (0.6% of their mean size), and by at most 0.03."], "outcome": "The top is a saddle that was converged on DFT's forces, with a negative curvature along its mode. DFT relaxations from its two sides gave the structures before and after it. Those could stop at 0.05 eV/Å, so either may be a shelf and no true minimum. The Al–C distance is already 2.70 Å in the minimum before this saddle, as such a bond is stretched in the reactant too.", "top_above_the_reactants_eV": {"rev-vdW-DF2": 0.51, "r²SCAN+rVV10": 0.56, "optB88-vdW": 0.53, "RPBE": 0.45, "range": "0.11 eV, 21% of their mean size (0.05 eV without RPBE)"}, "top_above_the_free_molecule_eV": {"rev-vdW-DF2": -2.71, "r²SCAN+rVV10": -2.98, "optB88-vdW": -2.78, "RPBE": -0.54, "range": "2.44 eV, 108% of their mean size (0.27 eV without RPBE)", "signs": "agree"}, "reaction_energy_eV": {"rev-vdW-DF2": -0.61, "r²SCAN+rVV10": -0.52, "optB88-vdW": -0.64, "RPBE": -0.86, "range": "0.34 eV, 52% of their mean size (0.12 eV without RPBE)", "signs": "agree"}, "rates": {"about": "By transition-state theory, at kT/h over the highest in free energy of the top and the two sides, with no tunnelling, diffusion or count of equivalent paths. Where two fragments meet, a constant is per site, and is to be multiplied by both coverages. The adsorbate's atoms vibrate harmonically on a rigid slab, with imaginary modes and those under 50 cm⁻¹ raised to that, which understates the entropy of what is loosely bound.", "°C": [200, 300, 400], "forward": {"rev-vdW-DF2_zero_point_change_to_the_top_eV": -0.04, "rev-vdW-DF2_prefactor_over_the_top_at_300_°C_per_s": "4.6e+12", "log10_rate_constant_per_s": {"rev-vdW-DF2": [7.5, 8.5, 9.1], "r²SCAN+rVV10": [7.0, 8.0, 8.8], "optB88-vdW": [7.4, 8.3, 9.0], "RPBE": [8.2, 9.0, 9.6], "range": [1.2, 1.0, 0.8], "range_without_RPBE": [0.5, 0.5, 0.3]}}, "backward": {"rev-vdW-DF2_zero_point_change_to_the_top_eV": -0.02, "rev-vdW-DF2_prefactor_over_the_top_at_300_°C_per_s": "3.7e+11", "log10_rate_constant_per_s": {"rev-vdW-DF2": [-0.3, 1.8, 3.2], "r²SCAN+rVV10": [0.2, 2.2, 3.6], "optB88-vdW": [-0.7, 1.4, 2.9], "RPBE": [-2.3, 0.1, 1.8], "range": [2.5, 2.1, 1.8], "range_without_RPBE": [0.9, 0.8, 0.7]}}, "from_the_gas": {"about": "Of an ideal gas that is trapped at every collision, and then either leaves or takes this step, on 15 sites a nm².", "collisions_per_site_and_s_at_10_Pa": [6200.0, 5600.0, 5200.0], "log10_chance_per_collision": {"rev-vdW-DF2": [0.0, 0.0, 0.0], "r²SCAN+rVV10": [0.0, 0.0, 0.0], "optB88-vdW": [0.0, 0.0, 0.0], "RPBE": [-4.1, -5.1, -5.8], "range": [4.1, 5.1, 5.8], "range_without_RPBE": [0.0, 0.0, 0.0]}}}, "in_rev-vdW-DF2": {"apart": {"Al(Me-amd)(C2H5)2*": "Al to 3 Al; C to 1 Al (×2); N to 2 Al; N to 1 Al", "Al(Me-amd)(C2H5)*": "Al to 3 Al; N to 1 Al; C to 1 Al; N to 2 Al", "C2H5*": "C to 1 Al"}, "along_the_path": {"before": {"eV_against_the_top_on_the_structures_mesh": -0.45, "parting_Al1–C9_Å": 2.7, "bonded": "Al to 2 Al; C to 1 Al (×2); N to 2 Al; N to 1 Al"}, "top": {"eV_against_the_top_on_the_structures_mesh": 0.0, "parting_Al1–C9_Å": 3.59, "bonded": "Al to 3 Al; C to 2 Al; H to 1 Al; N to 2 Al; C to 1 Al; N to 1 Al"}, "after": {"eV_against_the_top_on_the_structures_mesh": -1.02, "parting_Al1–C9_Å": 4.68, "bonded": "Al to 3 Al; C to 1 Al (×2); N to 2 Al; N to 1 Al"}}, "at_the_top": {"bonds_to_the_slab_Å": {"Al1–Al(s)": [2.52, 2.96, 2.96], "C9–Al(s)": [2.22, 2.32], "H11–Al(s)": [1.95], "N20–Al(s)": [1.99, 2.07], "C21–Al(s)": [2.14], "N26–Al(s)": [1.98]}, "own_bonds_Å": {"Al1–C2": 1.99, "C2–C5": 1.53, "C9–H11": 1.14, "C9–C12": 1.53, "C16–N20": 1.49, "N20–C21": 1.53, "C21–C22": 1.52, "Al1–N26": 2.0, "C21–N26": 1.51, "N26–C27": 1.49}, "bader_charge_e": "not given, as its basins were doubtful", "work_function_eV": {"clean": 4.24, "with_it": 3.64}, "largest_move_of_a_slab_atom_Å": 0.24, "wavenumbers_cm-1": "66i 64 82 103 114 126 132 134 160 167 171 179 213 217 226 230 242 263 270 292 295 321 330 337 348 380 432 488 518 538 570 590 680 722 758 863 898 936 951 971 976 979 995 1037 1050 1058 1099 1100 1124 1153 1157 1170 1211 1215 1350 1351 1362 1365 1384 1392 1394 1416 1420 1424 1428 1431 1441 1442 1449 1457 1460 2511 2886 2896 2902 2912 2917 2927 2929 2943 2955 2964 2970 2972 2974 2980 2992 2994 2997 2998", "structure_Å": "Al1 0.00 0.00 2.13; C2 -0.38 0.39 4.05; H3 -0.96 -0.50 4.37; H4 -1.13 1.20 4.00; C5 0.68 0.72 5.10; H6 0.23 0.94 6.08; H7 1.38 -0.12 5.25; H8 1.29 1.59 4.81; C9 1.67 3.17 1.92; H10 2.18 2.31 2.38; H11 2.55 3.90 1.93; C12 0.66 3.80 2.88; H13 1.11 4.08 3.85; H14 -0.17 3.10 3.09; H15 0.21 4.71 2.45; C16 4.04 -3.20 2.63; H17 4.78 -2.55 3.13; H18 4.57 -4.10 2.30; H19 3.28 -3.50 3.37; N20 3.44 -2.55 1.44; C21 2.62 -1.28 1.72; C22 3.15 -0.56 2.95; H23 3.06 -1.14 3.89; H24 4.21 -0.30 2.82; H25 2.61 0.38 3.10; N26 1.15 -1.61 1.83; C27 0.79 -2.64 2.84; H28 -0.31 -2.76 2.86; H29 1.21 -3.62 2.57; H30 1.13 -2.36 3.85; Al(s) -1.48 0.11 0.09; Al(s) 0.60 -1.93 -0.04; Al(s) 0.73 2.12 0.20; Al(s) 2.57 4.08 -0.02; Al(s) 4.66 -2.02 -0.05; Al(s) 2.71 -3.85 0.00; Al(s) 2.67 -0.01 0.00"}}, "notes": ["Whatever has over nine atoms other than H is in a wider cell than the rest. Each energy is taken against its own cell's clean slab.", "No barrier was sought between the gas and its adsorbed state."], "doubts": ["Some of these results are doubtful; see the notes after them."], "notes_on_the_results": {"doubts": ["Al(Me-amd)(C2H5)2* is 0.41 eV higher in rev-vdW-DF2 in the lowest pose found with no bond past the usual limit."]}, "run_times": ["a search for a fragment's poses with the learned potential PET-MAD (156 atoms): 1,590 s on 16 vCPUs (AMD EPYC).", "a search for a step's saddles with the learned potential PET-MAD, 2 runs (156 atoms): 1,656 to 2,590 s each on 16 vCPUs (AMD EPYC).", "rev-vdW-DF2 search for a saddle and its ends in our DFT code, with the learned potential PET-MAD choosing the steps, 3 runs (156 atoms): 2,008 to 2,765 s each on 16 vCPUs (AMD EPYC, Intel Xeon).", "rev-vdW-DF2 relaxation of a slab in our DFT code (126 atoms): 69 s on 16 vCPUs (Intel Xeon).", "rev-vdW-DF2 single point on a slab in our DFT code, with a search for lower electronic states, 3 runs (126 to 156 atoms): 41 to 867 s each on 16 vCPUs (AMD EPYC).", "r²SCAN+rVV10 single point on a slab in our DFT code, with a search for lower electronic states, 2 runs (126 to 156 atoms): 311 to 591 s each on 16 vCPUs (Intel Xeon).", "optB88-vdW single point on a slab in our DFT code, with a search for lower electronic states, 2 runs (126 to 156 atoms): 86 to 259 s each on 16 vCPUs (AMD EPYC, Intel Xeon).", "RPBE single point on a slab in our DFT code, with a search for lower electronic states, 2 runs (126 to 156 atoms): 61 to 196 s each on 16 vCPUs (AMD EPYC, Intel Xeon).", "searches for saddles and their ends with a learned potential, and not DFT (156 atoms): 20 s on one shared H100.", "rev-vdW-DF2 force constants of an adsorbate by finite differences in our DFT code, 5 runs (156 atoms): 1,020 to 2,294 s each on 16 vCPUs (AMD EPYC, Intel Xeon)."]}